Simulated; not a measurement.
{"formula": "FeBeSi", "space_group": "I4mm", "property": "band gap", "method": {"name": "HSE06, without phonons or spin–orbit coupling, but for the values that name the coupling", "program": "dft", "known_error": "In our tests on eight compounds of Cr, Fe, Co or Ni without moments, HSE06's gap was always wider than the measured one, by 0.5 to 2.3 eV, about as much as it lay above plain r²SCAN's."}, "notes": ["HSE06's band edges were sought on its k-mesh, at points where the ground state's bands lie at or near their edges, and where its own levels pointed to a narrower gap. So a place that symmetry doesn't fix is usually taken from those bands, and is only rough.", "Coordinates of k are in the reciprocal axes of the conventional cell.", "The remaining notes are on the crystal's structure and ground state.", "r²SCAN puts the magnetic metals Cr, Fe and Co too low in energy beside many of their compounds, so one that has been made can seem unstable, most of all where that element is among its competing phases."], "values": {"band_gap_eV": 1.53, "gap_type": "indirect", "valence_top_at": "near k = (0.23, 0.23, 0)", "conduction_bottom_at": "near k = (0.31, 0.31, 1)", "least_direct_gap_eV": 2.1, "least_direct_gap_at": "near k = (0.5, 0.36, 0.5)", "band_gap_with_spin_orbit_eV": 1.52}, "structure": {"cell": {"a": 2.795, "c": 7.325}, "sites": [["Fe", "2a", 0, 0, 0], ["Be", "2a", 0, 0, 0.3437], ["Si", "2a", 0, 0, 0.6693]], "relaxed_in": "r²SCAN", "starting_structure": "a calculated one from the Alexandria database"}, "ground_state": {"method": "r²SCAN", "program": "dft", "energy_above_hull_meV_per_atom": 17, "band_gap_eV": 0.62, "magnetic_order": "none"}, "notes_on_the_results": {"notes": ["The gap with spin–orbit coupling is HSE06's, less the 0.01 eV that the coupling takes from the gap in r²SCAN on this structure.", "The remaining notes are on the crystal's structure and ground state.", "The crystal lies 17 meV per atom above another structure of this formula, one from Alexandria in space group Fdd2."]}, "run_times": {"this_property": ["HSE06 single point with band energies (3 atoms, 512 k-points, bands at 7 k-points): 12 s on 16 vCPUs (Intel Xeon).", "r²SCAN+SOC single point with band energies (3 atoms, 512 k-points, with a search for the band edges over many further k-points): 10 s on 4 vCPUs (Intel Xeon).", "Together these used 3.9 vCPU-minutes.", "Of these, the runs added for a study of the band edges with spin–orbit coupling (methods run: r²SCAN+SOC) used 40 vCPU-seconds.", "A calculation may also rest on runs that weren't added for it."]}}